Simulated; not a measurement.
{"formula": "Na4U3TiN8", "space_group": "C2", "property": "magnetic ordering temperature, exchange couplings and magnons", "method": {"name": "r²SCAN linear response, with a classical Monte Carlo", "program": "The DFT code and UppASD 6.0.2", "known_error": "Our tests had too few crystals with such spins to give its error."}, "notes": ["These values belong to the calculated collinear order, which may well not be the real one, and another order would have others.", "The spins are turned slightly, with all the electrons free to relax, and the energy is mapped on E = −Σ J e·e over pairs of unit vectors, so a positive J favours parallel spins.", "The response is on a k-mesh of 64 points, with 332 empty bands and a smearing of 0.05 eV.", "The Curie–Weiss temperature is much rougher than an ordering temperature, and can have the wrong sign where couplings compete.", "With the same couplings, quantum spins S would have mean-field and Curie–Weiss temperatures (S + 1)/S times as large as these classical ones.", "An element's sites are numbered as they come in the structure.", "The remaining notes are on the crystal's structure and ground state.", "A partly filled 5f shell has several states in r²SCAN, and a calculation can end in one that is up to 0.1 eV per atom above the lowest, with another gap and another ranking of the magnetic orders. An order of the 5f electrons can distort a crystal far more here than it really does: in our tests it strained a cubic one by 3.5%. In our tests against measurement, r²SCAN bound U₂N₃ too strongly, by 0.12 to 0.15 eV per atom, though it had UN's formation energy right.", "The ground state's moments on uranium are the spins alone, without the orbital moments that spin–orbit coupling brings. The real moments on uranium, and their order, may be quite different, or they may vanish.", "r²SCAN puts the filled 5f levels of uranium too high and the empty ones too low, so the real gap may be much wider than r²SCAN's.", "The ground state's two gaps alone don't show whether spin–orbit coupling has inverted the bands.", "With spin–orbit coupling a gap in r²SCAN is usually too narrow, unless the bands are inverted, so it needn't be nearer the real one than the gap without.", "r²SCAN can choose the wrong magnetic order, or give one to a crystal that really has none."], "caution": "Some of these results are doubtful; see the notes after them.", "values": {"neel_temperature_K": null}, "structure": {"cell": {"a": 11.772, "b": 6.797, "c": 6.86, "beta": 125.05}, "sites": [["Na", "2a", 0, 0, 0], ["Na", "2a", 0, 0.498, 0], ["Na", "4c", 0.247, 0.2543, 0.9964], ["U", "2b", 0, 0.0052, 0.5], ["U", "4c", 0.2481, 0.2522, 0.4969], ["Ti", "2b", 0, 0.5231, 0.5], ["N", "4c", 0.0159, 0.7439, 0.318], ["N", "4c", 0.0203, 0.24, 0.3097], ["N", "4c", 0.2211, 0.5034, 0.6805], ["N", "4c", 0.2266, 0.0044, 0.6907]], "relaxed_in": "r²SCAN", "starting_structure": "a calculated one from the Alexandria database"}, "ground_state": {"method": "r²SCAN", "program": "dft", "energy_above_hull_meV_per_atom": 32, "magnetic_order": "antiferromagnetic", "kind_of_order_is_decided_in_this_method": false}, "notes_on_the_results": {"notes": ["Because of the f moments of U, none of the figures below is given as a value.", "In this calculation it is an insulator. Its spins are U2 0.95 μB, with what they induce around them. Spin–orbit coupling is left out, and the functional describes the f moments of U badly, so what follows may be far from the truth.", "The chief couplings in meV, each with the first atom's number of such neighbours and how their spins lie: U2–U2 −7.65 (2 at 3.40 Å, opposed), +0.72 (1 at 5.91 Å, parallel), −0.30 (1 at 5.91 Å, opposed), −0.40 (1 at 5.98 Å, opposed), −0.65 (2 at 6.80 Å, opposed), −0.14 (4 at 6.80 Å, half opposed).", "All of one atom's couplings add up to: U2 +18.3 meV. In such a sum each counts as positive where it favours this order. The model fades them out between 7 and 14 Å, and each sum is of the faded ones, though the chief couplings are given whole. In the model, parallel spins lie 17 meV per spin above this order, with the structure held.", "In the model this order is stable against every small turn, so no spiral, canting or other order lies lower.", "In a classical Monte Carlo (UppASD) it orders at 35 K, against 71 K in mean field. The Curie–Weiss temperature is −64 K for these classical spins.", "Magnons, by UppASD's linear spin-wave theory without anisotropy: their band is 40 meV wide, and long waves travel at 18 km/s in the fastest direction and 7.3 in the slowest.", "In our tests this response put near neighbours' couplings up to about 4 meV too far in favour of the order that it started from. With couplings as weak as these, that can decide whether the order is stable, and raise its temperature and its magnons' energies and speeds.", "The remaining notes are on the crystal's structure and ground state.", "The crystal's relaxation began in space group R-3m with 16 atoms in the primitive cell, and didn't keep that symmetry.", "Against the structure on which the magnetic orders were first compared, the lowest one's relaxation shifts atoms by up to 0.15 Å."]}, "run_times": {"this_property": ["r²SCAN single point (32 atoms, 32 k-points, spin-polarised, light settings): 20 s on 16 vCPUs (Intel Xeon).", "r²SCAN single point with exchange couplings (32 atoms, 64 k-points, spin-polarised): 17 min on 32 vCPUs (Intel Xeon).", "UppASD, classical Heisenberg Monte Carlo temperature scan with the model's ground state and spin waves (4 spins and 204 couplings per cell, supercells of some thousands of spins): 21 s on 16 vCPUs (AMD EPYC).", "Together these used 9.4 vCPU-hours."]}}